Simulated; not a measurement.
{"formula": "Sr2Au2Ga", "space_group": "C2/m", "property": "Bader charges", "method": {"name": "r²SCAN, with Bader's analysis of the density", "program": "our DFT code", "known_error": "In our tests on over 100 crystals, our DFT code's and VASP's mean charges of an element differed by 0.01 e in the median, and by about 0.3 e at most, in perchlorates, where our DFT code's match a calculation with all the electrons."}, "notes": ["Sites are numbered by element in the order of the structure's list, and are given only where an element's atoms differ by 0.05 e or more.", "A Bader charge is not an oxidation state: in a salt it's usually smaller, and in an alloy it also counts how the atoms share the space.", "Our own script averages the atoms' charges, and gives any maximum of the density on a bond between two like atoms of a non-metal or metalloid to those atoms.", "Electrons between the atoms, as in an electride, count as an atom's unless the density has a maximum there.", "The values leave out spin–orbit coupling."], "values": {"mean_charges_e": {"Sr": 1.36, "Au": -1.36, "Ga": -0.01}, "charges_of_unlike_sites_e": {"Au1": -1.25, "Au2": -1.46}, "mean_basin_volumes_Å3": {"Sr": 20.7, "Au": 34.8, "Ga": 20.9}}, "structure": {"cell": {"a": 11.487, "b": 4.566, "c": 11.374, "beta": 117.83}, "sites": [["Sr", "4i", 0.006, 0, 0.338], ["Sr", "4i", 0.1901, 0, 0.1124], ["Au", "4i", 0.3433, 0, 0.4331], ["Au", "4i", 0.4876, 0, 0.1218], ["Ga", "4i", 0.2777, 0, 0.6392]], "relaxed_in": "r²SCAN", "starting_structure": "a calculated one from the Alexandria database"}, "ground_state": {"method": "r²SCAN", "program": "our DFT code", "energy_above_hull_meV_per_atom": 44, "magnetic_order": "none"}, "run_times": {"this_property": ["Our DFT code, r²SCAN single point with Bader charges (10 atoms, 450 k-points): 17 s on 16 vCPUs (AMD EPYC)."]}}